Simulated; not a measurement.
{"formula": "Sr2Bi2O5", "space_group": "P2_1/c", "property": "Bader charges", "method": {"name": "r²SCAN, with Bader's analysis of the density", "program": "our DFT code", "known_error": "In our tests on over 100 crystals, our DFT code's and VASP's mean charges of an element differed by 0.01 e in the median, and by about 0.3 e at most, in perchlorates, where our DFT code's match a calculation with all the electrons."}, "notes": ["A Bader charge is not an oxidation state: in a salt it's usually smaller, and in an alloy it also counts how the atoms share the space.", "Our own script averages the atoms' charges, and gives any maximum of the density on a bond between two like atoms of a non-metal or metalloid to those atoms.", "The values leave out spin–orbit coupling.", "The remaining notes are on the crystal's structure and ground state.", "With spin–orbit coupling a gap in r²SCAN is usually too narrow, so it needn't be nearer the real one than the gap without."], "caution": "The crystal's structure or ground state is in some doubt; see the notes after the results.", "values": {"mean_charges_e": {"Sr": 1.61, "Bi": 1.72, "O": -1.33}, "mean_basin_volumes_Å3": {"Sr": 17.2, "Bi": 20.9, "O": 15.7}}, "structure": {"cell": {"a": 7.175, "b": 7.034, "c": 6.306, "beta": 103.94}, "sites": [["Sr", "4e", 0.3773, 0.0754, 0.2117], ["Bi", "4e", 0.1217, 0.6197, 0.2318], ["O", "2a", 0, 0, 0], ["O", "4e", 0.3064, 0.7007, 0.9542], ["O", "4e", 0.3214, 0.097, 0.7995]], "relaxed_in": "r²SCAN", "starting_structure": "a guess, made by putting other elements into another crystal's structure, and relaxing or resizing it with learned potentials"}, "ground_state": {"method": "r²SCAN", "program": "our DFT code", "energy_above_hull_meV_per_atom": 16, "magnetic_order": "none"}, "notes_on_the_results": {"notes": ["The remaining notes are on the crystal's structure and ground state.", "The crystal lies 16 meV per atom above another structure of this formula, one from the Materials Project in space group Pnma.", "Without spin–orbit coupling, a wide gap in r²SCAN of an oxide of Bi is typically within about 10% of the measured edge of absorption."]}, "run_times": {"this_property": ["Our DFT code, r²SCAN single point with Bader charges (18 atoms, 126 k-points): 11 s on 16 vCPUs (AMD EPYC)."]}}